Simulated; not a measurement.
{"formula": "La2Co3NiP4", "space_group": "P-4m2", "property": "Bader charges", "method": {"name": "r²SCAN, with Bader's analysis of the density", "program": "our DFT code", "known_error": "In our tests on over 100 crystals, our DFT code's and VASP's mean charges of an element differed by 0.01 e in the median, and by about 0.3 e at most, in perchlorates, where our DFT code's match a calculation with all the electrons."}, "notes": ["Sites are numbered by element in the order of the structure's list, and are given only where an element's atoms differ by 0.05 e or more.", "A Bader charge is not an oxidation state: in a salt it's usually smaller, and in an alloy it also counts how the atoms share the space.", "Our own script averages the atoms' charges, and gives any maximum of the density on a bond between two like atoms of a non-metal or metalloid to those atoms.", "Electrons between the atoms, as in an electride, count as an atom's unless the density has a maximum there.", "The remaining notes are on the crystal's structure and ground state.", "r²SCAN puts the magnetic metals Cr, Fe and Co too low in energy beside many of their compounds, so one that has been made can seem unstable, most of all where that element is among its competing phases.", "r²SCAN can give a metal moments that are too large, or that the real one lacks, and can choose the wrong order."], "structure": {"cell": {"a": 4.047, "c": 9.265}, "sites": [["La", "2g", 0, 0.5, 0.2547], ["Co", "1a", 0, 0, 0], ["Co", "2g", 0, 0.5, 0.6071], ["Ni", "1b", 0.5, 0.5, 0], ["P", "1c", 0.5, 0.5, 0.5], ["P", "1d", 0, 0, 0.5], ["P", "2g", 0, 0.5, 0.8666]], "relaxed_in": "r²SCAN", "starting_structure": "a calculated one from the Alexandria database"}, "values": {"mean_charges_e": {"La": 1.54, "Co": 0.01, "Ni": 0.0, "P": -0.78}, "charges_of_unlike_sites_e": {"Co1": 0.15, "Co2": -0.06, "P1": -0.59, "P2": -0.58, "P3": -0.97}, "mean_basin_volumes_Å3": {"La": 18.8, "Co": 11.8, "Ni": 12.3, "P": 16.6}}, "ground_state": {"method": "r²SCAN", "program": "our DFT code", "energy_above_hull_meV_per_atom": 44, "magnetic_order": "antiferromagnetic"}, "run_times": {"this_property": ["Our DFT code, r²SCAN single point with Bader charges (20 atoms, 288 k-points, spin-polarised): 57 s on 16 vCPUs (AMD EPYC)."]}}